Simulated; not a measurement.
{"formula": "PbBr2", "space_group": "Pnma", "property": "relaxed structure and ground state", "method": {"name": "PBE+D3", "program": "dft", "in_general": "The crystal is relaxed with density functional theory in a plane-wave PAW code, using PBE+D3, with spin. That is PBE, a GGA functional, with the D3(BJ) correction for dispersion forces. DFT starts from a learned potential's guess (PET-MAD or PET-OMat) where that lies near the starting structure, and from the starting structure too where the guess goes far. A few collinear magnetic orders are tried wherever a moment survives, and the relaxation keeps the starting symmetry unless such an order lowers it. All this is at 0 K, for perfectly ordered crystals, without zero-point energy, spin–orbit coupling or a Hubbard U.", "caveats": ["Spin–orbit coupling, which is left out, may narrow this gap. In our tests on 186 insulators with lead, pooled over methods from PBE and r²SCAN to hybrids and G₀W₀, it took 0.3 eV off the gap in the median, and up to 1.4."]}, "values": {"volume_Å3_per_atom": 30.42, "density_g_per_cm3": 6.68, "formation_energy_eV_per_atom": -0.923, "band_gap_eV": 3.12, "least_direct_gap_eV": 3.23, "magnetic_order": "none"}, "structure": {"cell": {"a": 7.998, "b": 4.739, "c": 9.631}, "sites": [["Pb", "4c", 0.2338, 0.25, 0.0887], ["Br", "4c", 0.0149, 0.25, 0.8384], ["Br", "4c", 0.1416, 0.25, 0.4182]], "relaxed_in": "PBE+D3", "starting_structure": "a measured one from the Crystallography Open Database", "before_relaxation": {"space_group": "Pnma", "cell": {"a": 8.068, "b": 4.767, "c": 9.466}, "sites": [["Pb", "4c", 0.235, 0.25, 0.087], ["Br", "4c", 0.02, 0.25, 0.83], ["Br", "4c", 0.14, 0.25, 0.43]]}}, "measured": ["Measured at an unlisted temperature: a = 8.068 Å, b = 4.767 Å and c = 9.466 Å (Wyckoff, Crystal Structures, volume 1, 1963; COD 9009196). The relaxed volume is 0.3% larger. In the measured cell, the relaxed fractional coordinates put every atom within 0.12 Å of its measured place."], "notes_on_the_results": {"notes": ["Relaxed PbBr₂: space group Pnma, 12 atoms in the primitive cell, 30.42 Å³ per atom, 6.68 g/cm³", "Neighbours: Pb has 7 Br at 2.98 to 3.26 Å. Br1 has 3 Pb (1 at 2.98 and 2 at 3.17 Å). Br2 has 4 Pb (2 at 3.05 and 2 at 3.26 Å).", "Formation energy: −0.923 eV per atom, from fcc Pb (space group Fm-3m) and solid Br₂ (space group Cmce).", "Magnetism: no moments survive from a start with parallel spins.", "Band gap (PBE+D3): 3.12 eV, indirect, from a point near k = (0.36, 0.46, 0.03) to a point near k = (0.41, 0, 0.39). The least direct gap is 3.23 eV, at a point near k = (0.33, 0.31, 0). Spin–orbit coupling, which is left out, may narrow this gap. In our tests on 186 insulators with lead, pooled over methods from PBE and r²SCAN to hybrids and G₀W₀, it took 0.3 eV off the gap in the median, and up to 1.4. Here k is in the reciprocal axes of the conventional cell."]}, "run_times": {"this_calculation": ["PBE+D3 single point (12 atoms, 45 k-points, spin-polarised): 12 s on 4 vCPUs (AMD EPYC).", "PBE+D3 relaxation (12 atoms, 45 k-points, 10 steps): 43 s on 4 vCPUs (AMD EPYC).", "PBE+D3 relaxation (12 atoms, 108 k-points, 2 steps): 11 s on 16 vCPUs (Intel Xeon).", "PBE+D3 single point with band energies, 6 runs (12 atoms, 45 k-points): from 4 s (bands at 10 k-points) to 26 s (bands at 60 k-points) on 4 vCPUs, summing to 65 s.", "s-dftd3, D3 dispersion energies at several volumes (12 atoms): 1 s on 4 vCPUs (AMD EPYC).", "Together these used 11 vCPU-minutes."]}}